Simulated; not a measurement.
{"formula": "Mn2Co2Ir2GaSi", "space_group": "P-4m2", "property": "magnetic moments under pressure", "method": {"name": "r²SCAN, from cells of slightly less and more volume with the shape and atoms relaxed, at 0 K", "program": "dft", "known_error": "In our tests of r²SCAN on three strongly magnetic metals, the net moment's fall with pressure was within 12% of the measured one in two of them, but three times too small in YFe₂, and in 29 crystals whose d ln m/d ln V was 1 or more, another meta-GGA found no magnetic order in half, and typically differed by a factor of two in the rest."}, "notes": ["The values leave out spin–orbit coupling.", "The remaining notes are on the crystal's structure and ground state.", "r²SCAN puts the magnetic metals Cr, Fe and Co too low in energy beside many of their compounds, so one that has been made can seem unstable, most of all where that element is among its competing phases.", "r²SCAN can give a metal moments that are too large, or that the real one lacks, and can choose the wrong order."], "values": {"log_moment_slope_with_log_volume": 0.54, "hydrostatic_bulk_modulus_GPa": 221}, "structure": {"cell": {"a": 4.135, "c": 5.887}, "sites": [["Mn", "1a", 0, 0, 0], ["Mn", "1c", 0.5, 0.5, 0.5], ["Co", "2g", 0, 0.5, 0.2562], ["Ir", "2g", 0, 0.5, 0.7377], ["Ga", "1b", 0.5, 0.5, 0], ["Si", "1d", 0, 0, 0.5]], "relaxed_in": "r²SCAN", "starting_structure": "a calculated one from the Open Quantum Materials Database"}, "ground_state": {"method": "r²SCAN", "program": "dft", "energy_above_hull_meV_per_atom": 1, "magnetic_order": "ferromagnetic"}, "notes_on_the_results": {"notes": ["With 2% less and more volume (steps of 0.02 in ln V), and the shape and atoms relaxed, in the same magnetic order, the pressure changes by +4.66 and −4.17 GPa, which is a bulk modulus of 221 GPa. Each 1% of volume changes a by 0.32% and c by 0.37%.", "The integral of the spin density's size, which is 1.32 μB per atom, changes by −1.01% when squeezed and by +1.15% when stretched, so d ln m/d ln V is 0.54. The net moment changes by −0.041 and +0.062 μB per formula unit."]}, "run_times": {"this_property": ["r²SCAN relaxation in a fixed cell, 5 runs (8 atoms, 864 k-points, spin-polarised): from 21 s (3 steps) to 37 s (4 steps) on 16 vCPUs (Intel Xeon), summing to 2.3 min."]}}